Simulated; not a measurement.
{"formula": "Ba5(BO3)3F", "space_group": "Pnma", "property": "relaxed structure and ground state", "method": {"name": "r²SCAN0", "program": "dft", "in_general": "The crystal is relaxed with density functional theory in a plane-wave PAW code, using r²SCAN0, a hybrid of r²SCAN with a quarter of exact exchange, with spin. DFT starts from a learned potential's guess (PET-MAD or PET-OMat) where that lies near the starting structure, and from the starting structure too where the guess goes far. A few collinear magnetic orders are tried wherever a moment survives, and the relaxation keeps the starting symmetry unless such an order lowers it. All this is at 0 K, for perfectly ordered crystals, without zero-point energy, spin–orbit coupling, a Hubbard U or long-range dispersion forces. Here r²SCAN relaxes each crystal first and searches its magnetic orders. r²SCAN0 then relaxes it again on a coarser k-mesh, and its energy is corrected to the usual mesh by the change that r²SCAN shows between the two. In HSE06, where we tested it, that leaves an error of about 2 meV per atom in an insulator, and up to 20 in a metal. Where both functionals give a crystal no moments and a gap of over 0.15 eV, and r²SCAN shows that the coarser mesh displaces its structure, that is corrected in the same way."}, "values": {"volume_Å3_per_atom": 16.04, "density_g_per_cm3": 5.07, "formation_energy_eV_per_atom": -3.182, "band_gap_eV": 6.71, "least_direct_gap_eV": 6.71, "magnetic_order": "none"}, "structure": {"cell": {"a": 7.61, "b": 14.787, "c": 10.265}, "sites": [["Ba", "4c", 0.2128, 0.25, 0.0207], ["Ba", "8d", 0.0255, 0.6104, 0.2528], ["Ba", "8d", 0.2474, 0.1195, 0.374], ["B", "4c", 0.2217, 0.25, 0.6146], ["B", "8d", 0.1987, 0.0403, 0.0602], ["O", "4c", 0.0679, 0.25, 0.5456], ["O", "4c", 0.2197, 0.25, 0.749], ["O", "4c", 0.3801, 0.25, 0.551], ["O", "8d", 0.0935, 0.0895, 0.143], ["O", "8d", 0.2223, 0.0375, 0.6048], ["O", "8d", 0.2251, 0.0679, 0.9335], ["F", "4c", 0.3943, 0.25, 0.2356]], "relaxed_in": "r²SCAN0", "starting_structure": "a measured one from the Crystallography Open Database", "before_relaxation": {"space_group": "Pnma", "cell": {"a": 7.608, "b": 14.83, "c": 10.287}, "sites": [["Ba", "4c", 0.2123, 0.25, 0.0207], ["Ba", "8d", 0.0262, 0.6101, 0.2517], ["Ba", "8d", 0.2441, 0.1195, 0.3737], ["B", "4c", 0.2194, 0.25, 0.6147], ["B", "8d", 0.1996, 0.0407, 0.0597], ["O", "4c", 0.0654, 0.25, 0.5461], ["O", "4c", 0.2187, 0.25, 0.7494], ["O", "4c", 0.3794, 0.25, 0.5507], ["O", "8d", 0.0919, 0.0884, 0.1428], ["O", "8d", 0.2193, 0.0373, 0.6052], ["O", "8d", 0.2265, 0.0685, 0.9336], ["F", "4c", 0.3984, 0.25, 0.2351]]}}, "measured": ["Measured at an unlisted temperature: a = 7.608 Å, b = 14.830 Å and c = 10.287 Å (Rashchenko et al., Journal of Applied Crystallography, 2013; COD 2300387). The relaxed volume is 0.5% smaller. In the measured cell, the relaxed fractional coordinates put every atom within 0.04 Å of its measured place."], "notes_on_the_results": {"notes": ["Relaxed Ba₅(BO₃)₃F: space group Pnma, 72 atoms in the primitive cell, 16.04 Å³ per atom, 5.07 g/cm³", "Neighbours: Ba1 has 1 F at 2.60 Å and 7 O at 2.64 to 2.84 Å [1 more F at 3.48 Å]. Ba2 has 9 O at 2.62 to 3.21 Å. Ba3 has 2 F at 2.64 and 3.49 Å and 6 O at 2.67 to 2.95 Å [1 more O at 3.62 Å]. B1 and B2 have 3 O at 1.37 to 1.38 Å. O1, O2 and O3 have 1 B at 1.37 to 1.38 Å and 5 Ba at 2.64 to 3.01 Å. O4 has 1 B at 1.38 Å and 4 Ba (2 at 2.68, 1 at 2.83 and 1 at 3.21 Å). O5 has 1 B at 1.38 Å and 3 Ba (1 at 2.62, 1 at 2.67 and 1 at 2.68 Å). O6 has 1 B at 1.38 Å and 4 Ba at 2.73 to 2.85 Å. F has 6 Ba (3 at 2.60 to 2.64 and 3 at 3.48 to 3.49 Å). The shortest Ba–B distance is 3.07 Å and Ba–Ba 3.81 Å.", "Formation energy: −3.182 eV per atom, from bcc Ba (space group Im-3m), α-rhombohedral B (space group R-3m), O₂ molecules and F₂ molecules.", "Magnetism: no moments.", "r²SCAN had relaxed the crystal to 16.21 Å³ per atom.", "Band gap (r²SCAN0): 6.71 eV, direct, at Γ. On this structure r²SCAN's gap is 4.64 eV, and direct."]}, "run_times": {"this_calculation": ["The learned potential PET-MAD, first guess at the structure, which DFT may not use (72 atoms): 19 s on 4 vCPUs (AMD EPYC).", "r²SCAN single point, 3 runs (72 atoms): from 19 s (36 k-points) to 31 s (12 k-points, spin-polarised) on 16 vCPUs (AMD EPYC), summing to 80 s.", "r²SCAN single point (72 atoms, 4 k-points): 22 s on 4 vCPUs (AMD EPYC).", "r²SCAN relaxation (72 atoms, 12 k-points, 5 steps): 22 s on 16 vCPUs (AMD EPYC).", "r²SCAN0 relaxation (72 atoms, 4 k-points, 5 steps): 1.7 min on 32 vCPUs (AMD EPYC).", "r²SCAN single point with band energies, 2 runs (72 atoms, 12 k-points): 19 s (bands at 4 k-points) and 61 s (bands at 28 k-points) on 16 vCPUs (Intel Xeon).", "r²SCAN0 single point (72 atoms, 4 k-points): 25 s on 32 vCPUs (AMD EPYC).", "Together these used 2.0 vCPU-hours."]}}